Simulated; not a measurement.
{"formula": "MgCdTe2", "space_group": "Pmn2_1", "property": "point defect", "of": {"defect": "Te on Cd's site"}, "method": {"name": "HSE06 supercell at one k-point, with the atoms held where r²SCAN+rVV10 left them after a search in PBEsol, and corrected for its size", "program": "VASP 6.6.1, with our DFT code for the band gap and the permittivities, and pydefect 0.10.1 for the correction"}, "notes": ["Charges from +4 to −2 were calculated, in a supercell of 48 atoms whose images lie 10.9 Å apart. There, at one mean-value k-point, away from Γ, VASP relaxed 26 defect structures with PBEsol, and then, with r²SCAN+rVV10, the best at each charge that the defect held. A relaxation stops, often at its first step in the second functional, once it is predicted to gain under 4 meV more in the first or 8 meV in the second, and that gain is counted. One that runs out of steps may have up to 50 meV left. The size correction (after Kumagai and Oba) uses a static permittivity of 8.4 to 8.8 by axis.", "Only the nearest neighbours are listed, so longer bonds may be left out.", "The remaining notes are on the crystal's structure and ground state.", "The gap in r²SCAN+rVV10 is typically 20 to 30% too narrow, by our tests.", "With spin–orbit coupling a gap in r²SCAN+rVV10 is usually too narrow, so it needn't be nearer the real one than the gap without."], "caution": "Some of these results are doubtful; see the notes after them.", "structure": {"cell": {"a": 4.587, "b": 7.908, "c": 7.498}, "sites": [["Mg", "2a", 0, 0.0815, 0], ["Cd", "2a", 0, 0.4142, 0.4996], ["Te", "2a", 0, 0.0777, 0.372], ["Te", "2a", 0, 0.4134, 0.8768]], "relaxed_in": "r²SCAN+rVV10", "starting_structure": "a calculated one from the Alexandria database"}, "values": {"host_band_gap_eV": 2.35, "stable_charges": [2, 1, 0, -2], "transition_levels": [{"charges": "+2/+1", "above_valence_band_eV": 0.26, "below_conduction_band_eV": 2.1}, {"charges": "+1/0", "above_valence_band_eV": 0.54, "below_conduction_band_eV": 1.81}, {"charges": "0/-2", "above_valence_band_eV": 1.55, "below_conduction_band_eV": 0.8}]}, "ground_state": {"method": "r²SCAN+rVV10", "program": "our DFT code", "energy_above_hull_meV_per_atom": 3, "magnetic_order": "none"}, "notes_on_the_results": {"notes": ["VASP then ran HSE06 on five of the defect's structures and on the perfect cell, with the atoms held. Those are the states that were stable in r²SCAN or might become so, and the hybrid hasn't tested any other charge. The valence-band top is the perfect cell's highest level, moved by r²SCAN's step from its k-point to the true top, and the gap of 2.4 eV is HSE06's by our DFT code. These values leave out spin–orbit coupling, which narrows the ground state's gap by 0.22 eV.", "As the Fermi level rises through the gap, the defect's charge goes from +2 to +1, then 0, then −2. (+2/+1) lies 0.26 eV above the valence-band top and 2.10 eV below the conduction-band bottom. (+1/0) lies 0.54 eV above the valence-band top and 1.81 eV below the conduction-band bottom. (0/−2) lies 1.55 eV above the valence-band top and 0.80 eV below the conduction-band bottom. It takes more than one electron at once (negative U), and there the charge −1 lies 0.19 eV higher.", "Counting from the valence-band top, the study from r²SCAN+rVV10's energies, in the same gap, has (+2/+1) at 0.24 eV; (+1/0) at 0.58 eV; (0/−2) at 1.48 eV.", "At a charge of +2, it has 4 Te at 2.95 to 2.98 Å, where Cd had 4 Te at 2.83 Å. At a charge of +1, with one unpaired electron and 87% of the atoms' spin on two Te, it has 4 Te at 2.93 to 3.38 Å, where Cd had 4 Te at 2.83 Å, and lies 0.6 Å off the site. At a charge of 0, it has 3 Te at 2.93 Å, where Cd had 4 Te at 2.83 Å (of which 1 Te is now 3.78 Å away), and lies 1.1 Å off the site. At a charge of −2, it has 2 Te at 2.87 to 3.12 Å and 2 Mg at 2.88 to 2.91 Å, where Cd had 4 Te at 2.83 Å (of which 2 Te are now 3.96 to 4.01 Å away), and lies 1.9 Å off the site, and one Te atom has moved 1.4 Å away from the defect's site.", "That near the valence-band top, and at so high a charge, (+2/+1) may not lie in the gap at all, given the error of the correction for the cell's size.", "Another form of this crystal is 1 meV per atom lower, so this one may be unstable to a distortion that this supercell can't hold."], "on_the_method": {"known_error": "This sort of defect wasn't checked systematically, but donors' levels deeper than 0.1 eV were 0.3 eV from measured ones on average, and anion vacancies' 0.5 eV."}}, "run_times": {"this_property": ["Our DFT code, r²SCAN single point, 2 runs (8 atoms): 7 s (45 k-points) and 14 s (144 k-points) on 4 vCPUs (AMD EPYC).", "Our DFT code, r²SCAN single point with band energies, 2 runs (8 atoms, 45 k-points): 6 s (bands at 4 k-points) and 11 s (bands at 48 k-points) on 4 vCPUs (AMD EPYC).", "Our DFT code, HSE06 single point with band energies (8 atoms, 45 k-points, bands at 2 k-points): 65 s on 16 vCPUs (AMD EPYC).", "Our DFT code, r²SCAN single point with band energies (8 atoms, 72 k-points, bands at 4 k-points): 13 s on 4 vCPUs (AMD EPYC).", "Our DFT code, r²SCAN DFPT Γ-point phonons, permittivity and Born charges with their ground state (8 atoms, 54 k-points, further k-points of its own for the field's response): 58 s on 16 vCPUs (AMD EPYC).", "pydefect, finite-size charge corrections, 29 runs: 2 to 3 s each on 4 vCPUs (AMD EPYC), summing to 69 s.", "Its runs, timed or not, include those on the perfect crystal, and the semilocal search for the defect's structures."]}}